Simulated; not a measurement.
{"formula": "KPdPS4", "space_group": "P4_2/mnm", "property": "orbital make-up of the electronic states", "method": {"name": "r²SCAN+rVV10, with Löwdin's projections of the states", "program": "our DFT code", "known_error": "In our tests on 61 crystals, our DFT code and VASP agreed within 0.05 eV on a centre and 1 point on a share nine times in ten, but another choice of orbitals often changes a share by 10 to 60% of itself, and typically moves a centre by 0.1 eV, or by 0.3 for an early metal's d and 0.7 for a metal's p."}, "notes": ["Our DFT code projects the states on free atoms' orbitals, made orthogonal by Löwdin's method, and our own script averages over energy, so counts and shares are approximate.", "A shell's centre is the mean energy of the middle 80% of its filled states, over all its element's atoms, and its marks are the means around their 10% and 90% points. Its count includes its share of the bonds, so a formally empty shell has one too.", "Energies are from the valence-band top, and states are counted down to −12 eV, or −17 for K 3p, P 3p and S 3p. A shell may have gaps between its marks, so its centre is a mean and needn't be a level. Weight in a distant band can pull a mark far out, and the centre too.", "The shares of the highest filled and the lowest empty state are means over any states that are degenerate with them. Those within 0.3 eV can differ, since a flatter band nearby can outweigh that state.", "The rest of the states lies in shells that aren't named, such as most elements' outer s, or in no orbital, as between the atoms. Most metals' empty p shells aren't projected on, so their neighbours' counts and shares take in part of that weight.", "The remaining notes are on the crystal's structure and ground state.", "A real form can lie above another if it is made at high pressure or temperature. DFT can also misrank two forms, as r²SCAN puts rutile above anatase, and hcp Co above bcc.", "The gap in r²SCAN+rVV10 is typically 20 to 30% too narrow, by our tests."], "values": {"filled_shells": {"K 3p": {"electrons_per_atom": 6.0, "centre_eV": -13.04, "lower_mark_eV": -13.3, "upper_mark_eV": -12.8}, "Pd 4d": {"electrons_per_atom": 8.9, "centre_eV": -2.01, "lower_mark_eV": -4.7, "upper_mark_eV": -0.4}, "P 3p": {"electrons_per_atom": 2.8, "centre_eV": null, "lower_mark_eV": null, "upper_mark_eV": -4.2}, "S 3p": {"electrons_per_atom": 4.6, "centre_eV": -2.83, "lower_mark_eV": -6.0, "upper_mark_eV": -0.6}}, "shares_within_0.3_eV_of_the_valence_band_top_percent": {"S 3p": 63, "Pd 4d": 35, "the rest": 2}, "shares_within_0.3_eV_of_the_conduction_band_bottom_percent": {"S 3p": 51, "Pd 4d": 34, "P 3p": 1, "the rest": 13}, "shares_of_the_highest_filled_state_percent": {"S 3p": 63, "Pd 4d": 35, "the rest": 1}, "shares_of_the_lowest_empty_state_percent": {"S 3p": 49, "Pd 4d": 35, "P 3p": 1, "the rest": 15}}, "structure": {"cell": {"a": 8.573, "c": 10.378}, "sites": [["K", "4d", 0, 0.5, 0.25], ["Pd", "2a", 0, 0, 0], ["Pd", "2b", 0, 0, 0.5], ["P", "4f", 0.2492, 0.2492, 0], ["S", "8i", 0.2288, 0.4873, 0], ["S", "8j", 0.1426, 0.1426, 0.1524]], "relaxed_in": "r²SCAN+rVV10", "starting_structure": "a calculated one from the Materials Project"}, "ground_state": {"method": "r²SCAN+rVV10", "program": "our DFT code", "energy_above_hull_meV_per_atom": 8, "magnetic_order": "none"}, "notes_on_the_results": {"notes": ["Part of P 3p lies far down, among the s bands, which pull its lower mark down to −13.5 eV, and can pull its centre too, which comes out at −8.05 eV, so neither is given as a value.", "The highest energy at which K 3p holds most of the states is −12.65 eV, and the next band begins 3.75 eV above that.", "The remaining notes are on the crystal's structure and ground state.", "The crystal lies 8 meV per atom above another structure of this formula, one from OQMD in space group I4/mcm."]}, "run_times": {"this_property": ["Our DFT code, r²SCAN+rVV10 single point with density of states (28 atoms, 3×3×3 k-mesh, 294-point k-mesh for the density of states): 58 s on 16 vCPUs (AMD EPYC)."]}}